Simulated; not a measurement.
{"formula": "Li3DyBi2S6", "space_group": "C2/m", "property": "band gap", "method": {"name": "HSE06, without phonons or spin–orbit coupling, but for the values that name the coupling", "program": "Our DFT code (and our DFT code for the ground state's spin–orbit coupling)", "known_error": "In our tests on 56 compounds of Tl, Pb or Bi, HSE06 without spin–orbit coupling missed the measured gap by 0.5 eV on average, and was usually too wide."}, "notes": ["Real 4f levels can lie within the gap, and absorb light below it.", "In our tests on 16 gaps under 4 eV, HSE06 with the coupling was 0.2 eV narrower than measured on average, and it can be 1 eV narrower in an ionic crystal.", "Coordinates of k are in the reciprocal axes of the conventional cell.", "The remaining notes are on the crystal's structure and ground state.", "Dy is calculated as trivalent, with its 4f electrons held in the core, so their moment and levels are left out. Its PAW file is pslibrary's, regenerated with an added f projector that was set by agreement with VASP."], "structure": {"cell": {"a": 6.846, "b": 11.868, "c": 6.656, "beta": 110.03}, "sites": [["Li", "2a", 0, 0, 0], ["Li", "4g", 0, 0.3246, 0], ["Dy", "2d", 0, 0.5, 0.5], ["Bi", "4h", 0, 0.1657, 0.5], ["S", "4i", 0.2585, 0, 0.7556], ["S", "8j", 0.2488, 0.3372, 0.7573]], "relaxed_in": "r²SCAN", "starting_structure": "a calculated one from the Alexandria database"}, "values": {"band_gap_eV": 2.61, "gap_type": "indirect", "valence_top_at": "zone-boundary point k = (0, 1, 0)", "conduction_bottom_at": "Γ", "least_direct_gap_eV": 2.89, "least_direct_gap_at": "zone-boundary point k = (0, 1, 0)", "band_gap_with_spin_orbit_eV": 1.97, "least_direct_gap_with_spin_orbit_eV": 2.32}, "ground_state": {"method": "r²SCAN", "program": "Our DFT code, and our DFT code for spin–orbit coupling", "energy_above_hull_meV_per_atom": 2, "band_gap_eV": 2.32, "band_gap_with_spin_orbit_eV": 1.68, "magnetic_order_without_4f_moments": "none"}, "notes_on_the_results": {"notes": ["The gap with spin–orbit coupling is HSE06's, less the 0.64 eV that the coupling takes from the gap in r²SCAN on this structure. That is only an estimate. The least direct gap with it is estimated in the same way. HSE06 itself wasn't run with the coupling, which the build that ran it can't add with 4f electrons in the core.", "The remaining notes are on the crystal's structure and ground state.", "The earlier builds can't add it with PAW files that hold 4f electrons in the core. The two runs' gaps are 1.68 eV with the coupling and 2.32 eV without it, and the gap that is given adds that change to the ground state's own."]}, "run_times": {"this_property": ["Our DFT code, HSE06 single point with band energies (12 atoms, 36 k-points, bands at 4 k-points): 53 s on 16 vCPUs (AMD EPYC)."]}}